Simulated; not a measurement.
{"formula": "BaCu5GaP2", "space_group": "P4/mmm", "property": "Bader charges", "method": {"name": "r²SCAN, with Bader's analysis of the density", "program": "our DFT code", "known_error": "In our tests on over 100 crystals, our DFT code's and VASP's mean charges of an element differed by 0.01 e in the median, and by about 0.3 e at most, in perchlorates, where our DFT code's match a calculation with all the electrons."}, "notes": ["A Bader charge is not an oxidation state: in a salt it's usually smaller, and in an alloy it also counts how the atoms share the space.", "Our own script averages the atoms' charges, and gives any maximum of the density on a bond between two like atoms of a non-metal or metalloid to those atoms.", "Electrons between the atoms, as in an electride, count as an atom's unless the density has a maximum there."], "structure": {"cell": {"a": 4.01, "c": 9.088}, "sites": [["Ba", "1a", 0, 0, 0], ["Cu", "1d", 0.5, 0.5, 0.5], ["Cu", "4i", 0, 0.5, 0.3266], ["Ga", "1b", 0, 0, 0.5], ["P", "2h", 0.5, 0.5, 0.2032]], "relaxed_in": "r²SCAN", "starting_structure": "a calculated one, made by putting other elements into a structure from the Materials Project or the Crystallography Open Database and relaxing it with the learned potential PET-OMat"}, "values": {"mean_charges_e": {"Ba": 1.35, "Cu": 0.08, "Ga": 0.17, "P": -0.95}, "mean_basin_volumes_Å3": {"Ba": 25.5, "Cu": 12.5, "Ga": 14.1, "P": 22.0}}, "ground_state": {"method": "r²SCAN", "program": "our DFT code", "energy_above_hull_meV_per_atom": 0, "magnetic_order": "none"}, "run_times": {"this_property": ["Our DFT code, r²SCAN single point with Bader charges (9 atoms, 576 k-points): 26 s on 4 vCPUs (AMD EPYC)."]}}